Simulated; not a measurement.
{"series": "the reactions of one O vacancy (at O122, a vacancy of O) in a stack of amorphous Al₂O₃ on amorphous InGaZnO₄, by the reagent", "what_changes": "the reagent", "about": "These values are gathered from the members' own records, and the series may have further members that aren't given here. A pair of members is compared in the methods that have both. The methods disagree on it if two put it in opposite orders, each by more than any stated margin, and it's otherwise too close to tell if one is within that margin. Signs are counted likewise. A percentage is null where the mean size is within the margin. Agreement between methods doesn't show that they're right.", "quantities": [{"quantity": "the barrier from the start, in eV", "methods_and_checks": ["Plane-wave PAW DFT, with waves that fade out about a cutoff of 510 eV and end at 561, the one k-point (¼, ¼, ¼) and 0.01 eV of Gaussian smearing. A learned potential proposed each route, and r²SCAN and HSE06 each relaxed its ends and its elastic band, unless a member's note says otherwise. The other hybrids are single points on HSE06's path, and the other functionals on r²SCAN's. Each member has its own lowest route, so the partner atoms can differ, as well as what the series changes. A route has a start and an end. Each is this route's own local minimum, with the reactants or the products side by side, and their lowest form can lie well under it. Against 10 measured activation energies of H₂'s reaction with dangling bonds and of the H's loss, with zero-point terms, HSE06 was 0.35 eV off on average (16% of their size). That missed our marks, but beat predicting no change between like cases. The others' mean misses were: HISS 0.36 eV (17%), r²SCAN 0.39 eV (18%). At the Si and Ge of a channel, its barriers counted from H₂ in the gas were on average 0.33 eV too low (21%), and its energies to free an H atom 0.48 eV too high (18%). Some of the measured barriers count from H₂ dissolved in the oxide, which could move that first error by 0.1 eV (6%) either way. Those are all in Si, SiGe, SiC or SiO₂, and no other material's, passivant's or step's energy was checked."], "members": [{"member": "H that leaves", "note": "The step is H in the O vacancy → the vacancy + H on a nearby anion, in a cell of charge +1. In r²SCAN another route's end, with the products placed otherwise, lies 1.34 eV under this one's, so the barrier from there is that much higher. The two paths differ in whether In25–Al183 and Zn44–O104 change, so some of the functionals' spread may come from that.", "HSE06": 2.25, "HISS": 2.57, "r²SCAN": 2.28}, {"member": "a proton that strips its H", "note": "The step is H in the O vacancy + H on a nearby anion → the vacancy + H₂, in a cell of charge +2.", "HSE06": 1.55, "HISS": 1.72, "r²SCAN": 1.42}], "agreement": {"margin": 0.05, "all methods": {"on_each_member's_sign": {"agree": 2, "disagree": 0}, "on_each_pair's_order": {"agree": 1, "disagree": 0}}, "HISS against HSE06": {"on_each_member's_sign": {"agree": 2, "disagree": 0}, "on_each_pair's_order": {"agree": 1, "disagree": 0}, "mean_difference": 0.245, "mean_absolute_difference_as_percent_of_the_mean_size": 12.9, "mean_absolute_difference_in_changes_between_members_as_percent_of_their_mean_size": 21.4}, "r²SCAN against HSE06": {"on_each_member's_sign": {"agree": 2, "disagree": 0}, "on_each_pair's_order": {"agree": 1, "disagree": 0}, "mean_difference": -0.05, "mean_absolute_difference_as_percent_of_the_mean_size": 4.2, "mean_absolute_difference_in_changes_between_members_as_percent_of_their_mean_size": 22.9}}}, {"quantity": "the reverse barrier, in eV", "methods_and_checks": [{"for": ["H that leaves", "a proton that strips its H"], "about": "Plane-wave PAW DFT, with waves that fade out about a cutoff of 510 eV and end at 561, the one k-point (¼, ¼, ¼) and 0.01 eV of Gaussian smearing. A learned potential proposed each route, and r²SCAN and HSE06 each relaxed its ends and its elastic band, unless a member's note says otherwise. The other hybrids are single points on HSE06's path, and the other functionals on r²SCAN's. Each member has its own lowest route, so the partner atoms can differ, as well as what the series changes. A route has a start and an end. Each is this route's own local minimum, with the reactants or the products side by side, and their lowest form can lie well under it. Against 10 measured activation energies of H₂'s reaction with dangling bonds and of the H's loss, with zero-point terms, HSE06 was 0.35 eV off on average (16% of their size). That missed our marks, but beat predicting no change between like cases. The others' mean misses were: HISS 0.36 eV (17%), r²SCAN 0.39 eV (18%). At the Si and Ge of a channel, its barriers counted from H₂ in the gas were on average 0.33 eV too low (21%), and its energies to free an H atom 0.48 eV too high (18%). Some of the measured barriers count from H₂ dissolved in the oxide, which could move that first error by 0.1 eV (6%) either way. Those are all in Si, SiGe, SiC or SiO₂, and no other material's, passivant's or step's energy was checked."}, {"for": ["H₂"], "about": "Plane-wave PAW DFT, with waves that fade out about a cutoff of 510 eV and end at 561, the one k-point (¼, ¼, ¼) and 0.01 eV of Gaussian smearing. A learned potential proposed each route, and r²SCAN and HSE06 each relaxed its ends and its elastic band, unless a member's note says otherwise. The other hybrids are single points on HSE06's path, and the other functionals on r²SCAN's. Each member has its own lowest route, so the partner atoms can differ, as well as what the series changes. A route has a start and an end. Each is this route's own local minimum, with the reactants or the products side by side, and their lowest form can lie well under it. A site alone was relaxed once from the clean stack's structure, with no search for lower forms. Against 10 measured activation energies of H₂'s reaction with dangling bonds and of the H's loss, with zero-point terms, HSE06 was 0.35 eV off on average (16% of their size). That missed our marks, but beat predicting no change between like cases. The others' mean misses were: HISS 0.36 eV (17%), r²SCAN 0.39 eV (18%). At the Si and Ge of a channel, its barriers counted from H₂ in the gas were on average 0.33 eV too low (21%), and its energies to free an H atom 0.48 eV too high (18%). Some of the measured barriers count from H₂ dissolved in the oxide, which could move that first error by 0.1 eV (6%) either way. Those are all in Si, SiGe, SiC or SiO₂, and no other material's, passivant's or step's energy was checked."}], "members": [{"member": "H that leaves", "note": "The step is H in the O vacancy → the vacancy + H on a nearby anion, in a cell of charge +1. In r²SCAN another route's end, with the products placed otherwise, lies 1.34 eV under this one's, so the barrier from there is that much higher. The two paths differ in whether In25–Al183 and Zn44–O104 change, so some of the functionals' spread may come from that.", "HSE06": 0.98, "HISS": 1.08, "r²SCAN": 0.87}, {"member": "H₂", "note": "The step is the O vacancy + H₂ → 2 H on its cations. The two paths differ in whether Ga6–O258 and Zn59–O84 change, so some of the functionals' spread may come from that.", "HSE06": 0.91, "HISS": 1.06, "r²SCAN": 0.81, "r²SCAN+rVV10": 0.8, "RPBE": 0.86}, {"member": "a proton that strips its H", "note": "The step is H in the O vacancy + H on a nearby anion → the vacancy + H₂, in a cell of charge +2.", "HSE06": 0.42, "HISS": 0.49, "r²SCAN": 0.42}], "agreement": {"margin": 0.05, "all methods": {"on_each_member's_sign": {"agree": 3, "disagree": 0}, "on_each_pair's_order": {"agree": 2, "disagree": 0, "too_close_to_tell": 1}}, "HISS against HSE06": {"on_each_member's_sign": {"agree": 3, "disagree": 0}, "on_each_pair's_order": {"agree": 2, "disagree": 0, "too_close_to_tell": 1}, "mean_difference": 0.107, "mean_absolute_difference_as_percent_of_the_mean_size": 13.9, "mean_absolute_difference_in_changes_between_members_as_percent_of_their_mean_size": 14.3}, "r²SCAN against HSE06": {"on_each_member's_sign": {"agree": 3, "disagree": 0}, "on_each_pair's_order": {"agree": 3, "disagree": 0}, "mean_difference": -0.07, "mean_absolute_difference_as_percent_of_the_mean_size": 9.1, "mean_absolute_difference_in_changes_between_members_as_percent_of_their_mean_size": 19.6}}}, {"quantity": "the reaction energy, in eV", "methods_and_checks": ["Plane-wave PAW DFT, with waves that fade out about a cutoff of 510 eV and end at 561, the one k-point (¼, ¼, ¼) and 0.01 eV of Gaussian smearing. A learned potential proposed each route, and r²SCAN and HSE06 each relaxed its ends and its elastic band, unless a member's note says otherwise. The other hybrids are single points on HSE06's path, and the other functionals on r²SCAN's. Each member has its own lowest route, so the partner atoms can differ, as well as what the series changes. A route has a start and an end. Each is this route's own local minimum, with the reactants or the products side by side, and their lowest form can lie well under it. Against 10 measured activation energies of H₂'s reaction with dangling bonds and of the H's loss, with zero-point terms, HSE06 was 0.35 eV off on average (16% of their size). That missed our marks, but beat predicting no change between like cases. The others' mean misses were: HISS 0.36 eV (17%), r²SCAN 0.39 eV (18%). At the Si and Ge of a channel, its barriers counted from H₂ in the gas were on average 0.33 eV too low (21%), and its energies to free an H atom 0.48 eV too high (18%). Some of the measured barriers count from H₂ dissolved in the oxide, which could move that first error by 0.1 eV (6%) either way. Those are all in Si, SiGe, SiC or SiO₂, and no other material's, passivant's or step's energy was checked."], "members": [{"member": "H that leaves", "note": "The step is H in the O vacancy → the vacancy + H on a nearby anion, in a cell of charge +1. In r²SCAN another route's end, with the products placed otherwise, lies 1.34 eV under this one's, so the barrier from there is that much higher. The two paths differ in whether In25–Al183 and Zn44–O104 change, so some of the functionals' spread may come from that.", "HSE06": 1.28, "HISS": 1.49, "r²SCAN": 1.41}, {"member": "a proton that strips its H", "note": "The step is H in the O vacancy + H on a nearby anion → the vacancy + H₂, in a cell of charge +2.", "HSE06": 1.13, "HISS": 1.22, "r²SCAN": 0.99}], "agreement": {"margin": 0.05, "all methods": {"on_each_member's_sign": {"agree": 2, "disagree": 0}, "on_each_pair's_order": {"agree": 1, "disagree": 0}}, "HISS against HSE06": {"on_each_member's_sign": {"agree": 2, "disagree": 0}, "on_each_pair's_order": {"agree": 1, "disagree": 0}, "mean_difference": 0.15, "mean_absolute_difference_as_percent_of_the_mean_size": 12.4, "mean_absolute_difference_in_changes_between_members_as_percent_of_their_mean_size": 80.0}, "r²SCAN against HSE06": {"on_each_member's_sign": {"agree": 2, "disagree": 0}, "on_each_pair's_order": {"agree": 1, "disagree": 0}, "mean_difference": -0.005, "mean_absolute_difference_as_percent_of_the_mean_size": 11.2, "mean_absolute_difference_in_changes_between_members_as_percent_of_their_mean_size": 180.0}}}]}